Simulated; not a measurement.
{"material": "amorphous Ga₀.₇Hf₀.₃O₁.₂N₀.₃ on GaN", "family": "amorphous insulators on GaN and silicon carbide", "design": {"channel": "GaN", "host": "Ga", "guest": "Hf", "share": 0.3, "nitrogen": 0.2}, "what": "one periodic stack of amorphous Ga₀.₇Hf₀.₃O₁.₂N₀.₃ and GaN(0001), with two interfaces", "formula": "Ga155Hf15H18N137O66", "method": "Quenched from the melt with the learned potential PET-MAD, and partly relaxed in r²SCAN with the channel's inner planes held. The barriers use this stack's line-up, HSE06 edges for the channel, and dielectric-dependent PBE0 edges for the vibrating glass. The channel is two mirrored halves, whose backs are capped with hydrogen and face each other across a gap.", "check_against_measurements": {"summary": "Barriers for holes were compared with 18 photoemission values from three groups, mostly of simple oxides on GaN. A change of insulator within one group's values was 0.63 eV off, against 1.03 eV for predicting no change, but among the metal oxides alone it was hardly better than predicting no change. Barriers for electrons failed the same check (1.6 eV off, no better than no change), and oxynitrides, the interface's own dipole and the other properties are unchecked.", "properties": {"barrier for holes": {"bar": "missed, with an error in a change of 0.63 eV, where 0.5 was allowed and predicting no change gives 1.03", "least_change_taken_as_resolved": "0.65 eV"}}, "failed": {"barrier for electrons": "an error in a change of 1.63 eV, against a bar of 0.50 and 1.60 for predicting no change"}}, "known_limit": "Against 12 measured cases on GaN and SiC, ten of this method's conduction edges were within about 0.8 eV, as often high as low. MgO's was about 3 eV too low, and that of an oxide of Al and Ti 1.5 eV too high. So a change in the barrier for electrons between insulators was no better than predicting none.", "caveats": ["By our own rule, a cell is partly crystallised if its cations' strongest Bragg peak is over half a perfect crystal's. Glassy ones have 0.15 to 0.4 of it, and some lie between.", "The hybrid's gaps of these glasses can miss those of real films by about 2 eV either way. Silica's is 9.9 eV against a measured 8.9 (Afanas'ev and Stesmans, 2000), and MgO's barriers on GaN are 2.3 eV for holes and 0.1 for electrons, against a measured 1.2 and 2.8 (Supardan and colleagues, 2019)."], "against_photoemission": "This very pair wasn't compared. In the check's Ga₂O₃ on GaN, the insulator's conduction edge over the channel's valence edge is 0.38 eV below one group's measured value, and the barrier for holes is within 0.1 eV of one group's measured value. Nitrogen moves the valence edge, and this design may miss by another amount.", "quench_ps": 13.8, "partly_crystallised": false, "strongest_bragg_peak_of_the_cations": 0.335, "barriers_ev": {"electrons": 0.609, "holes": 0.549}, "r2scan_gap_at_one_k_point_ev": 1.221, "largest_force_left_ev_angstrom": 0.049, "structure_from_learned_potential": {"lattice_angstrom": [[9.567, 5.524, 0.0], [-9.567, 5.524, 0.0], [0.0, 0.0, 46.706]], "sites_fractional": [["Ga", 0.9951, 0.4963, 0.6012], ["Ga", 0.163, 0.831, 0.6007], ["Ga", 0.9987, 0.9957, 0.6006], ["Ga", 0.1628, 0.332, 0.6016], ["Ga", 0.3267, 0.6683, 0.5998], ["Ga", 0.3308, 0.1642, 0.603], ["Ga", 0.4974, 0.4967, 0.6002], ["Ga", 0.6607, 0.8279, 0.601], ["Ga", 0.4987, 0.0061, 0.5971], ["Ga", 0.6649, 0.3355, 0.6002], ["Ga", 0.8331, 0.669, 0.5984], ["Ga", 0.8309, 0.1624, 0.6027], ["N", 0.1587, 0.6621, 0.5867], ["N", 0.3281, 0.9989, 0.5865], ["N", 0.1642, 0.1659, 0.5881], ["N", 0.3296, 0.5004, 0.5878], ["N", 0.4976, 0.8343, 0.5866], ["N", 0.4972, 0.3312, 0.5865], ["N", 0.6621, 0.6645, 0.5867], ["N", 0.8292, 0.9961, 0.5879], ["N", 0.6713, 0.1712, 0.5868], ["N", 0.8316, 0.4993, 0.5865], ["N", 0.9994, 0.8338, 0.5854], ["N", 0.9962, 0.3295, 0.588], ["Ga", 0.1651, 0.6661, 0.5451], ["Ga", 0.3318, 0.0002, 0.545], ["Ga", 0.1668, 0.1666, 0.5459], ["Ga", 0.3326, 0.4999, 0.5455], ["Ga", 0.5, 0.8331, 0.5449], ["Ga", 0.4995, 0.3326, 0.5452], ["Ga", 0.6658, 0.6664, 0.5449], ["Ga", 0.833, 0.9998, 0.5458], ["Ga", 0.6686, 0.1682, 0.545], ["Ga", 0.8334, 0.4996, 0.545], ["Ga", 0.0004, 0.8338, 0.5445], ["Ga", 0.9995, 0.3326, 0.5458], ["N", 0.0, 0.5, 0.5314], ["N", 0.1667, 0.8333, 0.5314], ["N", 0.0, 0.0, 0.5314], ["N", 0.1667, 0.3333, 0.5314], ["N", 0.3333, 0.6667, 0.5314], ["N", 0.3333, 0.1667, 0.5314], ["N", 0.5, 0.5, 0.5314], ["N", 0.6667, 0.8333, 0.5314], ["N", 0.5, 0.0, 0.5314], ["N", 0.6667, 0.3333, 0.5314], ["N", 0.8333, 0.6667, 0.5314], ["N", 0.8333, 0.1667, 0.5314], ["Ga", 0.0, 0.5, 0.4895], ["Ga", 0.1667, 0.8333, 0.4895], ["Ga", 0.0, 0.0, 0.4895], ["Ga", 0.1667, 0.3333, 0.4895], ["Ga", 0.3333, 0.6667, 0.4895], ["Ga", 0.3333, 0.1667, 0.4895], ["Ga", 0.5, 0.5, 0.4895], ["Ga", 0.6667, 0.8333, 0.4895], ["Ga", 0.5, 0.0, 0.4895], ["Ga", 0.6667, 0.3333, 0.4895], ["Ga", 0.8333, 0.6667, 0.4895], ["Ga", 0.8333, 0.1667, 0.4895], ["N", 0.1667, 0.6667, 0.4758], ["N", 0.3333, 1.0, 0.4758], ["N", 0.1667, 0.1667, 0.4758], ["N", 0.3333, 0.5, 0.4758], ["N", 0.5, 0.8333, 0.4758], ["N", 0.5, 0.3333, 0.4758], ["N", 0.6667, 0.6667, 0.4758], ["N", 0.8333, 1.0, 0.4758], ["N", 0.6667, 0.1667, 0.4758], ["N", 0.8333, 0.5, 0.4758], ["N", 0.0, 0.8333, 0.4758], ["N", 1.0, 0.3333, 0.4758], ["Ga", 0.1667, 0.6667, 0.4339], ["Ga", 0.3333, 1.0, 0.4339], ["Ga", 0.1667, 0.1667, 0.4339], ["Ga", 0.3333, 0.5, 0.4339], ["Ga", 0.5, 0.8333, 0.4339], ["Ga", 0.5, 0.3333, 0.4339], ["Ga", 0.6667, 0.6667, 0.4339], ["Ga", 0.8333, 1.0, 0.4339], ["Ga", 0.6667, 0.1667, 0.4339], ["Ga", 0.8333, 0.5, 0.4339], ["Ga", 0.0, 0.8333, 0.4339], ["Ga", 1.0, 0.3333, 0.4339], ["N", 0.0, 0.5, 0.4202], ["N", 0.1667, 0.8333, 0.4202], ["N", 0.0, 0.0, 0.4202], ["N", 0.1667, 0.3333, 0.4202], ["N", 0.3333, 0.6667, 0.4202], ["N", 0.3333, 0.1667, 0.4202], ["N", 0.5, 0.5, 0.4202], ["N", 0.6667, 0.8333, 0.4202], ["N", 0.5, 0.0, 0.4202], ["N", 0.6667, 0.3333, 0.4202], ["N", 0.8333, 0.6667, 0.4202], ["N", 0.8333, 0.1667, 0.4202], ["Ga", 0.0, 0.5, 0.3783], ["Ga", 0.1667, 0.8333, 0.3783], ["Ga", 0.0, 0.0, 0.3783], ["Ga", 0.1667, 0.3333, 0.3783], ["Ga", 0.3333, 0.6667, 0.3783], ["Ga", 0.3333, 0.1667, 0.3783], ["Ga", 0.5, 0.5, 0.3783], ["Ga", 0.6667, 0.8333, 0.3783], ["Ga", 0.5, 0.0, 0.3783], ["Ga", 0.6667, 0.3333, 0.3783], ["Ga", 0.8333, 0.6667, 0.3783], ["Ga", 0.8333, 0.1667, 0.3783], ["N", 0.1667, 0.6667, 0.3646], ["N", 0.3333, 1.0, 0.3646], ["N", 0.1667, 0.1667, 0.3646], ["N", 0.3333, 0.5, 0.3646], ["N", 0.5, 0.8333, 0.3646], ["N", 0.5, 0.3333, 0.3646], ["N", 0.6667, 0.6667, 0.3646], ["N", 0.8333, 1.0, 0.3646], ["N", 0.6667, 0.1667, 0.3646], ["N", 0.8333, 0.5, 0.3646], ["N", 0.0, 0.8333, 0.3646], ["N", 1.0, 0.3333, 0.3646], ["H", 0.3333, 1.0, 0.3428], ["H", 0.1667, 0.1667, 0.3428], ["H", 0.3333, 0.5, 0.3428], ["H", 0.5, 0.8333, 0.3428], ["H", 0.6667, 0.6667, 0.3428], ["H", 0.6667, 0.1667, 0.3428], ["H", 0.8333, 0.5, 0.3428], ["H", 0.0, 0.8333, 0.3428], ["H", 1.0, 0.3333, 0.3428], ["Ga", 0.0038, 0.494, 0.001], ["Ga", 0.169, 0.8308, 0.9987], ["Ga", 0.9973, 0.9955, 0.9998], ["Ga", 0.1679, 0.3287, 0.0028], ["Ga", 0.3335, 0.6616, 0.9993], ["Ga", 0.3303, 0.1642, 0.0001], ["Ga", 0.5063, 0.4988, 0.0022], ["Ga", 0.6641, 0.8272, 0.9987], ["Ga", 0.4974, 0.9931, 1.0], ["Ga", 0.6643, 0.3268, 0.002], ["Ga", 0.8391, 0.6635, 0.0008], ["Ga", 0.8343, 0.1592, 0.9998], ["N", 0.167, 0.6634, 0.0132], ["N", 0.3326, 0.9969, 0.0135], ["N", 0.163, 0.1601, 0.0145], ["N", 0.337, 0.4986, 0.0142], ["N", 0.4991, 0.8274, 0.0134], ["N", 0.5006, 0.3303, 0.0151], ["N", 0.6731, 0.6671, 0.0133], ["N", 0.8295, 0.9913, 0.0137], ["N", 0.6669, 0.1603, 0.0136], ["N", 0.8351, 0.4937, 0.0137], ["N", 0.0039, 0.8316, 0.0133], ["N", 0.9988, 0.3266, 0.0141], ["Ga", 0.1672, 0.6671, 0.0553], ["Ga", 0.3333, 0.9995, 0.0553], ["Ga", 0.1663, 0.1652, 0.056], ["Ga", 0.3341, 0.5007, 0.0559], ["Ga", 0.5001, 0.8327, 0.0553], ["Ga", 0.4997, 0.3326, 0.0563], ["Ga", 0.668, 0.6678, 0.0556], ["Ga", 0.8328, 0.9985, 0.0554], ["Ga", 0.6667, 0.1653, 0.0555], ["Ga", 0.8337, 0.4992, 0.0558], ["Ga", 0.0013, 0.8337, 0.0553], ["Ga", 0.9992, 0.3321, 0.056], ["N", 0.0, 0.5, 0.0693], ["N", 0.1667, 0.8333, 0.0693], ["N", 0.0, 0.0, 0.0693], ["N", 0.1667, 0.3333, 0.0693], ["N", 0.3333, 0.6667, 0.0693], ["N", 0.3333, 0.1667, 0.0693], ["N", 0.5, 0.5, 0.0693], ["N", 0.6667, 0.8333, 0.0693], ["N", 0.5, 0.0, 0.0693], ["N", 0.6667, 0.3333, 0.0693], ["N", 0.8333, 0.6667, 0.0693], ["N", 0.8333, 0.1667, 0.0693], ["Ga", 0.0, 0.5, 0.1112], ["Ga", 0.1667, 0.8333, 0.1112], ["Ga", 0.0, 0.0, 0.1112], ["Ga", 0.1667, 0.3333, 0.1112], ["Ga", 0.3333, 0.6667, 0.1112], ["Ga", 0.3333, 0.1667, 0.1112], ["Ga", 0.5, 0.5, 0.1112], ["Ga", 0.6667, 0.8333, 0.1112], ["Ga", 0.5, 0.0, 0.1112], ["Ga", 0.6667, 0.3333, 0.1112], ["Ga", 0.8333, 0.6667, 0.1112], ["Ga", 0.8333, 0.1667, 0.1112], ["N", 0.1667, 0.6667, 0.1249], ["N", 0.3333, 1.0, 0.1249], ["N", 0.1667, 0.1667, 0.1249], ["N", 0.3333, 0.5, 0.1249], ["N", 0.5, 0.8333, 0.1249], ["N", 0.5, 0.3333, 0.1249], ["N", 0.6667, 0.6667, 0.1249], ["N", 0.8333, 1.0, 0.1249], ["N", 0.6667, 0.1667, 0.1249], ["N", 0.8333, 0.5, 0.1249], ["N", 0.0, 0.8333, 0.1249], ["N", 1.0, 0.3333, 0.1249], ["Ga", 0.1667, 0.6667, 0.1668], ["Ga", 0.3333, 1.0, 0.1668], ["Ga", 0.1667, 0.1667, 0.1668], ["Ga", 0.3333, 0.5, 0.1668], ["Ga", 0.5, 0.8333, 0.1668], ["Ga", 0.5, 0.3333, 0.1668], ["Ga", 0.6667, 0.6667, 0.1668], ["Ga", 0.8333, 1.0, 0.1668], ["Ga", 0.6667, 0.1667, 0.1668], ["Ga", 0.8333, 0.5, 0.1668], ["Ga", 0.0, 0.8333, 0.1668], ["Ga", 1.0, 0.3333, 0.1668], ["N", 0.0, 0.5, 0.1805], ["N", 0.1667, 0.8333, 0.1805], ["N", 0.0, 0.0, 0.1805], ["N", 0.1667, 0.3333, 0.1805], ["N", 0.3333, 0.6667, 0.1805], ["N", 0.3333, 0.1667, 0.1805], ["N", 0.5, 0.5, 0.1805], ["N", 0.6667, 0.8333, 0.1805], ["N", 0.5, 0.0, 0.1805], ["N", 0.6667, 0.3333, 0.1805], ["N", 0.8333, 0.6667, 0.1805], ["N", 0.8333, 0.1667, 0.1805], ["Ga", 0.0, 0.5, 0.2224], ["Ga", 0.1667, 0.8333, 0.2224], ["Ga", 0.0, 0.0, 0.2224], ["Ga", 0.1667, 0.3333, 0.2224], ["Ga", 0.3333, 0.6667, 0.2224], ["Ga", 0.3333, 0.1667, 0.2224], ["Ga", 0.5, 0.5, 0.2224], ["Ga", 0.6667, 0.8333, 0.2224], ["Ga", 0.5, 0.0, 0.2224], ["Ga", 0.6667, 0.3333, 0.2224], ["Ga", 0.8333, 0.6667, 0.2224], ["Ga", 0.8333, 0.1667, 0.2224], ["N", 0.1667, 0.6667, 0.2361], ["N", 0.3333, 1.0, 0.2361], ["N", 0.1667, 0.1667, 0.2361], ["N", 0.3333, 0.5, 0.2361], ["N", 0.5, 0.8333, 0.2361], ["N", 0.5, 0.3333, 0.2361], ["N", 0.6667, 0.6667, 0.2361], ["N", 0.8333, 1.0, 0.2361], ["N", 0.6667, 0.1667, 0.2361], ["N", 0.8333, 0.5, 0.2361], ["N", 0.0, 0.8333, 0.2361], ["N", 1.0, 0.3333, 0.2361], ["H", 0.3333, 1.0, 0.258], ["H", 0.1667, 0.1667, 0.258], ["H", 0.3333, 0.5, 0.258], ["H", 0.5, 0.8333, 0.258], ["H", 0.6667, 0.6667, 0.258], ["H", 0.6667, 0.1667, 0.258], ["H", 0.8333, 0.5, 0.258], ["H", 0.0, 0.8333, 0.258], ["H", 1.0, 0.3333, 0.258], ["Ga", 0.3199, 0.8083, 0.9387], ["O", 0.5195, 0.0336, 0.6365], ["O", 0.5356, 0.2288, 0.8571], ["N", 0.4912, 0.9891, 0.9585], ["Ga", 0.727, 0.1055, 0.7636], ["Ga", 0.0968, 0.6816, 0.8871], ["Ga", 0.8242, 0.7111, 0.8227], ["O", 0.6695, 0.3438, 0.6406], ["O", 0.9866, 0.0026, 0.7453], ["Ga", 0.8274, 0.9734, 0.6567], ["N", 0.1105, 0.5256, 0.7942], ["N", 0.0335, 0.7243, 0.7459], ["N", 0.6436, 0.8259, 0.6432], ["O", 0.5725, 0.5834, 0.6994], ["O", 0.9324, 0.6292, 0.9105], ["Hf", 0.6103, 0.8992, 0.8781], ["O", 0.5729, 0.4107, 0.7792], ["Ga", 0.0728, 0.9495, 0.8726], ["Ga", 0.7413, 0.6214, 0.7122], ["Ga", 0.0732, 0.677, 0.7831], ["N", 0.6336, 0.6063, 0.8327], ["O", 0.8789, 0.61, 0.7973], ["O", 0.355, 0.6019, 0.7491], ["O", 0.2468, 0.0114, 0.8502], ["O", 0.7774, 0.7452, 0.7431], ["O", 0.4377, 0.8418, 0.6872], ["O", 0.4751, 0.1688, 0.909], ["O", 0.9793, 0.9759, 0.9603], ["O", 0.3805, 0.5965, 0.6765], ["Ga", 0.9392, 0.0856, 0.9298], ["O", 0.0338, 0.553, 0.8587], ["O", 0.1255, 0.8592, 0.7952], ["O", 0.3268, 0.7258, 0.6373], ["O", 0.6351, 0.0241, 0.798], ["Hf", 0.8432, 0.4744, 0.9422], ["O", 0.8519, 0.1466, 0.6434], ["O", 0.9294, 0.4238, 0.7496], ["O", 0.522, 0.5065, 0.9623], ["O", 0.179, 0.1532, 0.805], ["O", 0.0112, 0.2834, 0.9137], ["Ga", 0.5015, 0.8722, 0.6504], ["O", 0.1575, 0.3135, 0.7466], ["N", 0.881, 0.6265, 0.6875], ["N", 0.1634, 0.8719, 0.8973], ["O", 0.7388, 0.466, 0.7293], ["Ga", 0.194, 0.8636, 0.7247], ["O", 0.2943, 0.3146, 0.6959], ["O", 0.6653, 0.3217, 0.9613], ["O", 0.0253, 0.057, 0.8518], ["O", 0.9147, 0.7604, 0.8589], ["Ga", 0.5879, 0.8568, 0.8154], ["O", 0.1852, 0.3379, 0.9635], ["O", 0.4329, 0.1143, 0.8006], ["O", 0.8848, 0.8719, 0.7993], ["Ga", 0.4865, 0.1557, 0.9483], ["O", 0.1658, 0.3378, 0.6422], ["N", 0.1357, 0.4938, 0.6974], ["N", 0.3423, 0.1825, 0.9602], ["O", 0.0009, 0.1706, 0.6936], ["Ga", 0.9547, 0.8334, 0.7639], ["O", 0.4862, 0.4899, 0.6401], ["Hf", 0.9177, 0.0544, 0.8201], ["Hf", 0.009, 0.8238, 0.6662], ["N", 0.3466, 0.1798, 0.6429], ["Hf", 0.378, 0.0099, 0.8806], ["Ga", 0.6554, 0.9934, 0.9442], ["Ga", 0.8065, 0.9135, 0.726], ["Ga", 0.2576, 0.6713, 0.675], ["O", 0.1716, 0.8307, 0.9577], ["O", 0.0528, 0.2874, 0.8309], ["O", 0.5385, 0.6984, 0.8891], ["Ga", 0.2319, 0.3154, 0.8316], ["Hf", 0.3169, 0.4969, 0.7135], ["N", 0.3329, 0.4299, 0.7986], ["Ga", 0.8253, 0.5039, 0.6547], ["Hf", 0.0006, 0.3234, 0.6696], ["O", 0.3548, 0.4721, 0.9214], ["N", 0.7303, 0.9246, 0.8423], ["O", 0.033, 0.0082, 0.9095], ["Hf", 0.9647, 0.406, 0.8305], ["O", 0.3127, 0.6549, 0.9596], ["O", 0.5109, 0.9806, 0.8531], ["N", 0.5411, 0.1538, 0.6941], ["Ga", 0.609, 0.3298, 0.8897], ["Ga", 0.8014, 0.6549, 0.8883], ["O", 0.6293, 0.8124, 0.9574], ["O", 0.9046, 0.1828, 0.782], ["Ga", 0.5045, 0.178, 0.6568], ["Ga", 0.8404, 0.2252, 0.8935], ["Ga", 0.3242, 0.3258, 0.6557], ["O", 0.829, 0.1237, 0.9607], ["O", 0.4181, 0.7202, 0.812], ["Ga", 0.5167, 0.5369, 0.8657], ["O", 0.9706, 0.469, 0.6412], ["N", 0.3668, 0.9412, 0.7423], ["Ga", 0.4888, 0.9844, 0.7117], ["O", 0.8383, 0.665, 0.6373], ["O", 0.4316, 0.8846, 0.9041], ["Hf", 0.9863, 0.5536, 0.7134], ["O", 0.7717, 0.3411, 0.9069], ["O", 0.8551, 0.3554, 0.6927], ["N", 0.7528, 0.0335, 0.9079], ["N", 0.6215, 0.503, 0.8957], ["Ga", 0.3502, 0.3436, 0.9481], ["O", 0.8682, 0.6519, 0.9618], ["O", 0.1323, 0.9665, 0.7], ["O", 0.3454, 0.3848, 0.8616], ["Ga", 0.2438, 0.0254, 0.8114], ["Ga", 0.3069, 0.5855, 0.7869], ["Hf", 0.7532, 0.4269, 0.7715], ["O", 0.7915, 0.7607, 0.9188], ["Ga", 0.2676, 0.277, 0.7732], ["Ga", 0.4421, 0.1182, 0.7589], ["O", 0.1516, 0.7394, 0.6933], ["Ga", 0.6888, 0.2832, 0.7143], ["O", 0.7746, 0.3345, 0.8091], ["O", 0.001, 0.4684, 0.9599], ["Hf", 0.6075, 0.1596, 0.826], ["Hf", 0.1731, 0.467, 0.9328], ["Hf", 0.0118, 0.8413, 0.9342], ["N", 0.6459, 0.2158, 0.7541], ["Hf", 0.5833, 0.6464, 0.9292], ["Ga", 0.5227, 0.4991, 0.8041], ["O", 0.8351, 0.8779, 0.6889], ["O", 0.3077, 0.1753, 0.7487], ["O", 0.6944, 0.9871, 0.7334], ["O", 0.1389, 0.8273, 0.6391], ["Ga", 0.5598, 0.647, 0.6637], ["O", 0.9745, 0.962, 0.6402], ["O", 0.8084, 0.2357, 0.855], ["Ga", 0.0345, 0.3588, 0.7665], ["O", 0.1929, 0.6355, 0.913], ["Hf", 0.1344, 0.1366, 0.7157]]}, "structure_after_r2scan": {"lattice_angstrom": [[9.567, 5.524, 0.0], [-9.567, 5.524, 0.0], [0.0, 0.0, 46.706]], "sites_fractional": [["Ga", 0.9972, 0.4997, 0.6012], ["Ga", 0.1653, 0.8346, 0.6006], ["Ga", 0.0004, 0.9988, 0.6008], ["Ga", 0.1653, 0.3358, 0.6019], ["Ga", 0.3293, 0.6725, 0.6002], ["Ga", 0.3332, 0.1678, 0.6033], ["Ga", 0.5, 0.5001, 0.6004], ["Ga", 0.6627, 0.8315, 0.6011], ["Ga", 0.5007, 0.009, 0.5973], ["Ga", 0.6673, 0.3388, 0.6004], ["Ga", 0.8357, 0.6724, 0.5985], ["Ga", 0.8335, 0.1662, 0.6026], ["N", 0.1611, 0.6655, 0.5867], ["N", 0.3306, 0.0025, 0.5866], ["N", 0.1662, 0.1691, 0.5883], ["N", 0.3321, 0.5042, 0.588], ["N", 0.4997, 0.8376, 0.5866], ["N", 0.4996, 0.3347, 0.5866], ["N", 0.6644, 0.6679, 0.5868], ["N", 0.8313, 0.9994, 0.5879], ["N", 0.6734, 0.1743, 0.5868], ["N", 0.8338, 0.5025, 0.5865], ["N", 0.0014, 0.8373, 0.5854], ["N", 0.9986, 0.3329, 0.588], ["Ga", 0.1654, 0.6664, 0.5452], ["Ga", 0.332, 0.0006, 0.5452], ["Ga", 0.1671, 0.167, 0.5461], ["Ga", 0.3329, 0.5004, 0.5457], ["Ga", 0.5002, 0.8336, 0.545], ["Ga", 0.4997, 0.333, 0.5453], ["Ga", 0.6661, 0.6668, 0.5451], ["Ga", 0.8332, 0.0001, 0.5458], ["Ga", 0.669, 0.1687, 0.5451], ["Ga", 0.8335, 0.5, 0.5451], ["Ga", 0.0006, 0.8342, 0.5446], ["Ga", 0.9998, 0.333, 0.5458], ["N", 0.0, 0.5, 0.5314], ["N", 0.1667, 0.8333, 0.5314], ["N", 0.0, 0.0, 0.5314], ["N", 0.1667, 0.3333, 0.5314], ["N", 0.3333, 0.6667, 0.5314], ["N", 0.3333, 0.1667, 0.5314], ["N", 0.5, 0.5, 0.5314], ["N", 0.6667, 0.8333, 0.5314], ["N", 0.5, 0.0, 0.5314], ["N", 0.6667, 0.3333, 0.5314], ["N", 0.8333, 0.6667, 0.5314], ["N", 0.8333, 0.1667, 0.5314], ["Ga", 0.0, 0.5, 0.4895], ["Ga", 0.1667, 0.8333, 0.4895], ["Ga", 0.0, 0.0, 0.4895], ["Ga", 0.1667, 0.3333, 0.4895], ["Ga", 0.3333, 0.6667, 0.4895], ["Ga", 0.3333, 0.1667, 0.4895], ["Ga", 0.5, 0.5, 0.4895], ["Ga", 0.6667, 0.8333, 0.4895], ["Ga", 0.5, 0.0, 0.4895], ["Ga", 0.6667, 0.3333, 0.4895], ["Ga", 0.8333, 0.6667, 0.4895], ["Ga", 0.8333, 0.1667, 0.4895], ["N", 0.1667, 0.6667, 0.4758], ["N", 0.3333, 1.0, 0.4758], ["N", 0.1667, 0.1667, 0.4758], ["N", 0.3333, 0.5, 0.4758], ["N", 0.5, 0.8333, 0.4758], ["N", 0.5, 0.3333, 0.4758], ["N", 0.6667, 0.6667, 0.4758], ["N", 0.8333, 1.0, 0.4758], ["N", 0.6667, 0.1667, 0.4758], ["N", 0.8333, 0.5, 0.4758], ["N", 0.0, 0.8333, 0.4758], ["N", 1.0, 0.3333, 0.4758], ["Ga", 0.1667, 0.6667, 0.4339], ["Ga", 0.3333, 1.0, 0.4339], ["Ga", 0.1667, 0.1667, 0.4339], ["Ga", 0.3333, 0.5, 0.4339], ["Ga", 0.5, 0.8333, 0.4339], ["Ga", 0.5, 0.3333, 0.4339], ["Ga", 0.6667, 0.6667, 0.4339], ["Ga", 0.8333, 1.0, 0.4339], ["Ga", 0.6667, 0.1667, 0.4339], ["Ga", 0.8333, 0.5, 0.4339], ["Ga", 0.0, 0.8333, 0.4339], ["Ga", 1.0, 0.3333, 0.4339], ["N", 0.0, 0.5, 0.4202], ["N", 0.1667, 0.8333, 0.4202], ["N", 0.0, 0.0, 0.4202], ["N", 0.1667, 0.3333, 0.4202], ["N", 0.3333, 0.6667, 0.4202], ["N", 0.3333, 0.1667, 0.4202], ["N", 0.5, 0.5, 0.4202], ["N", 0.6667, 0.8333, 0.4202], ["N", 0.5, 0.0, 0.4202], ["N", 0.6667, 0.3333, 0.4202], ["N", 0.8333, 0.6667, 0.4202], ["N", 0.8333, 0.1667, 0.4202], ["Ga", 0.0, 0.5, 0.3783], ["Ga", 0.1667, 0.8333, 0.3783], ["Ga", 0.0, 0.0, 0.3783], ["Ga", 0.1667, 0.3333, 0.3783], ["Ga", 0.3333, 0.6667, 0.3783], ["Ga", 0.3333, 0.1667, 0.3783], ["Ga", 0.5, 0.5, 0.3783], ["Ga", 0.6667, 0.8333, 0.3783], ["Ga", 0.5, 0.0, 0.3783], ["Ga", 0.6667, 0.3333, 0.3783], ["Ga", 0.8333, 0.6667, 0.3783], ["Ga", 0.8333, 0.1667, 0.3783], ["N", 0.1667, 0.6667, 0.3646], ["N", 0.3333, 1.0, 0.3646], ["N", 0.1667, 0.1667, 0.3646], ["N", 0.3333, 0.5, 0.3646], ["N", 0.5, 0.8333, 0.3646], ["N", 0.5, 0.3333, 0.3646], ["N", 0.6667, 0.6667, 0.3646], ["N", 0.8333, 1.0, 0.3646], ["N", 0.6667, 0.1667, 0.3646], ["N", 0.8333, 0.5, 0.3646], ["N", 0.0, 0.8333, 0.3646], ["N", 1.0, 0.3333, 0.3646], ["H", 0.3333, 1.0, 0.3428], ["H", 0.1667, 0.1667, 0.3428], ["H", 0.3333, 0.5, 0.3428], ["H", 0.5, 0.8333, 0.3428], ["H", 0.6667, 0.6667, 0.3428], ["H", 0.6667, 0.1667, 0.3428], ["H", 0.8333, 0.5, 0.3428], ["H", 0.0, 0.8333, 0.3428], ["H", 1.0, 0.3333, 0.3428], ["Ga", 0.0041, 0.4965, 0.0005], ["Ga", 0.1688, 0.833, 0.9984], ["Ga", 0.9974, 0.9973, 0.9999], ["Ga", 0.1682, 0.3312, 0.0024], ["Ga", 0.3338, 0.6643, 0.9991], ["Ga", 0.3301, 0.1666, 0.9999], ["Ga", 0.5067, 0.5011, 0.0019], ["Ga", 0.6642, 0.8298, 0.9985], ["Ga", 0.4978, 0.9959, 0.9997], ["Ga", 0.6652, 0.3296, 0.0018], ["Ga", 0.839, 0.666, 0.0007], ["Ga", 0.8351, 0.1617, 0.9998], ["N", 0.1673, 0.6656, 0.0131], ["N", 0.3329, 0.9992, 0.0134], ["N", 0.1631, 0.1627, 0.0145], ["N", 0.3374, 0.501, 0.014], ["N", 0.4994, 0.83, 0.0133], ["N", 0.5014, 0.3328, 0.015], ["N", 0.673, 0.6696, 0.0133], ["N", 0.8297, 0.9935, 0.0138], ["N", 0.6678, 0.1629, 0.0135], ["N", 0.8358, 0.4963, 0.0137], ["N", 0.0041, 0.8334, 0.0135], ["N", 0.9997, 0.3294, 0.014], ["Ga", 0.1671, 0.6673, 0.0552], ["Ga", 0.3331, 0.9998, 0.0551], ["Ga", 0.1662, 0.1656, 0.0559], ["Ga", 0.3341, 0.501, 0.0558], ["Ga", 0.5001, 0.8329, 0.0552], ["Ga", 0.4998, 0.333, 0.0562], ["Ga", 0.668, 0.6681, 0.0555], ["Ga", 0.8327, 0.9987, 0.0554], ["Ga", 0.6667, 0.1656, 0.0554], ["Ga", 0.8337, 0.4995, 0.0557], ["Ga", 0.0014, 0.8339, 0.0553], ["Ga", 0.9994, 0.3325, 0.0558], ["N", 0.0, 0.5, 0.0693], ["N", 0.1667, 0.8333, 0.0693], ["N", 0.0, 0.0, 0.0693], ["N", 0.1667, 0.3333, 0.0693], ["N", 0.3333, 0.6667, 0.0693], ["N", 0.3333, 0.1667, 0.0693], ["N", 0.5, 0.5, 0.0693], ["N", 0.6667, 0.8333, 0.0693], ["N", 0.5, 0.0, 0.0693], ["N", 0.6667, 0.3333, 0.0693], ["N", 0.8333, 0.6667, 0.0693], ["N", 0.8333, 0.1667, 0.0693], ["Ga", 0.0, 0.5, 0.1112], ["Ga", 0.1667, 0.8333, 0.1112], ["Ga", 0.0, 0.0, 0.1112], ["Ga", 0.1667, 0.3333, 0.1112], ["Ga", 0.3333, 0.6667, 0.1112], ["Ga", 0.3333, 0.1667, 0.1112], ["Ga", 0.5, 0.5, 0.1112], ["Ga", 0.6667, 0.8333, 0.1112], ["Ga", 0.5, 0.0, 0.1112], ["Ga", 0.6667, 0.3333, 0.1112], ["Ga", 0.8333, 0.6667, 0.1112], ["Ga", 0.8333, 0.1667, 0.1112], ["N", 0.1667, 0.6667, 0.1249], ["N", 0.3333, 1.0, 0.1249], ["N", 0.1667, 0.1667, 0.1249], ["N", 0.3333, 0.5, 0.1249], ["N", 0.5, 0.8333, 0.1249], ["N", 0.5, 0.3333, 0.1249], ["N", 0.6667, 0.6667, 0.1249], ["N", 0.8333, 1.0, 0.1249], ["N", 0.6667, 0.1667, 0.1249], ["N", 0.8333, 0.5, 0.1249], ["N", 0.0, 0.8333, 0.1249], ["N", 1.0, 0.3333, 0.1249], ["Ga", 0.1667, 0.6667, 0.1668], ["Ga", 0.3333, 1.0, 0.1668], ["Ga", 0.1667, 0.1667, 0.1668], ["Ga", 0.3333, 0.5, 0.1668], ["Ga", 0.5, 0.8333, 0.1668], ["Ga", 0.5, 0.3333, 0.1668], ["Ga", 0.6667, 0.6667, 0.1668], ["Ga", 0.8333, 1.0, 0.1668], ["Ga", 0.6667, 0.1667, 0.1668], ["Ga", 0.8333, 0.5, 0.1668], ["Ga", 0.0, 0.8333, 0.1668], ["Ga", 1.0, 0.3333, 0.1668], ["N", 0.0, 0.5, 0.1805], ["N", 0.1667, 0.8333, 0.1805], ["N", 0.0, 0.0, 0.1805], ["N", 0.1667, 0.3333, 0.1805], ["N", 0.3333, 0.6667, 0.1805], ["N", 0.3333, 0.1667, 0.1805], ["N", 0.5, 0.5, 0.1805], ["N", 0.6667, 0.8333, 0.1805], ["N", 0.5, 0.0, 0.1805], ["N", 0.6667, 0.3333, 0.1805], ["N", 0.8333, 0.6667, 0.1805], ["N", 0.8333, 0.1667, 0.1805], ["Ga", 0.0, 0.5, 0.2224], ["Ga", 0.1667, 0.8333, 0.2224], ["Ga", 0.0, 0.0, 0.2224], ["Ga", 0.1667, 0.3333, 0.2224], ["Ga", 0.3333, 0.6667, 0.2224], ["Ga", 0.3333, 0.1667, 0.2224], ["Ga", 0.5, 0.5, 0.2224], ["Ga", 0.6667, 0.8333, 0.2224], ["Ga", 0.5, 0.0, 0.2224], ["Ga", 0.6667, 0.3333, 0.2224], ["Ga", 0.8333, 0.6667, 0.2224], ["Ga", 0.8333, 0.1667, 0.2224], ["N", 0.1667, 0.6667, 0.2361], ["N", 0.3333, 1.0, 0.2361], ["N", 0.1667, 0.1667, 0.2361], ["N", 0.3333, 0.5, 0.2361], ["N", 0.5, 0.8333, 0.2361], ["N", 0.5, 0.3333, 0.2361], ["N", 0.6667, 0.6667, 0.2361], ["N", 0.8333, 1.0, 0.2361], ["N", 0.6667, 0.1667, 0.2361], ["N", 0.8333, 0.5, 0.2361], ["N", 0.0, 0.8333, 0.2361], ["N", 1.0, 0.3333, 0.2361], ["H", 0.3333, 1.0, 0.258], ["H", 0.1667, 0.1667, 0.258], ["H", 0.3333, 0.5, 0.258], ["H", 0.5, 0.8333, 0.258], ["H", 0.6667, 0.6667, 0.258], ["H", 0.6667, 0.1667, 0.258], ["H", 0.8333, 0.5, 0.258], ["H", 0.0, 0.8333, 0.258], ["H", 1.0, 0.3333, 0.258], ["Ga", 0.3194, 0.8132, 0.9384], ["O", 0.5216, 0.0392, 0.6366], ["O", 0.5342, 0.2363, 0.8572], ["N", 0.4921, 0.9938, 0.9583], ["Ga", 0.7288, 0.1183, 0.7641], ["Ga", 0.0978, 0.6904, 0.8871], ["Ga", 0.8254, 0.7225, 0.8228], ["O", 0.6725, 0.3499, 0.6407], ["O", 0.9885, 0.0144, 0.7455], ["Ga", 0.8299, 0.9804, 0.6569], ["N", 0.1118, 0.5363, 0.7941], ["N", 0.0373, 0.7354, 0.7459], ["N", 0.6462, 0.8323, 0.6432], ["O", 0.5741, 0.5939, 0.7002], ["O", 0.9333, 0.6354, 0.9105], ["Hf", 0.6101, 0.9078, 0.878], ["O", 0.5777, 0.4302, 0.7783], ["Ga", 0.0734, 0.9596, 0.8725], ["Ga", 0.7453, 0.6336, 0.7123], ["Ga", 0.0767, 0.6894, 0.7832], ["N", 0.6346, 0.6163, 0.8329], ["O", 0.8818, 0.6218, 0.7977], ["O", 0.3599, 0.6142, 0.7492], ["O", 0.2471, 0.0214, 0.8503], ["O", 0.7817, 0.7572, 0.7434], ["O", 0.4425, 0.8487, 0.688], ["O", 0.4757, 0.1766, 0.9094], ["O", 0.9814, 0.9803, 0.9606], ["O", 0.3816, 0.6014, 0.676], ["Ga", 0.9395, 0.0942, 0.9294], ["O", 0.0328, 0.563, 0.8585], ["O", 0.1282, 0.8729, 0.7948], ["O", 0.3311, 0.735, 0.6374], ["O", 0.6342, 0.0343, 0.7981], ["Hf", 0.8438, 0.4805, 0.9418], ["O", 0.8568, 0.1537, 0.6431], ["O", 0.9301, 0.4328, 0.7496], ["O", 0.5224, 0.51, 0.962], ["O", 0.1779, 0.1631, 0.8052], ["O", 0.0114, 0.2917, 0.9133], ["Ga", 0.5055, 0.8799, 0.6512], ["O", 0.1604, 0.3259, 0.7466], ["N", 0.8837, 0.6358, 0.6876], ["N", 0.1625, 0.88, 0.8972], ["O", 0.7417, 0.4768, 0.7291], ["Ga", 0.1991, 0.8745, 0.7245], ["O", 0.2993, 0.3235, 0.6962], ["O", 0.6668, 0.3264, 0.9613], ["O", 0.0259, 0.0685, 0.8521], ["O", 0.916, 0.7713, 0.859], ["Ga", 0.5857, 0.868, 0.816], ["O", 0.1857, 0.3433, 0.9632], ["O", 0.4348, 0.1276, 0.8008], ["O", 0.8855, 0.8841, 0.7997], ["Ga", 0.488, 0.1609, 0.9484], ["O", 0.1691, 0.3442, 0.6424], ["N", 0.1403, 0.5043, 0.6976], ["N", 0.3426, 0.1868, 0.9601], ["O", 0.0042, 0.1803, 0.6939], ["Ga", 0.9594, 0.846, 0.7641], ["O", 0.4908, 0.4966, 0.6403], ["Hf", 0.9173, 0.0652, 0.8206], ["Hf", 0.0144, 0.8323, 0.6662], ["N", 0.3504, 0.1862, 0.6432], ["Hf", 0.3792, 0.0201, 0.8804], ["Ga", 0.6564, 0.9981, 0.9442], ["Ga", 0.8089, 0.9252, 0.7264], ["Ga", 0.2616, 0.6801, 0.6753], ["O", 0.171, 0.8339, 0.9578], ["O", 0.0536, 0.2993, 0.831], ["O", 0.5401, 0.7075, 0.8896], ["Ga", 0.2315, 0.3251, 0.8317], ["Hf", 0.3243, 0.5071, 0.7137], ["N", 0.3334, 0.4393, 0.7987], ["Ga", 0.8287, 0.5099, 0.6552], ["Hf", 0.0048, 0.3326, 0.6698], ["O", 0.356, 0.4774, 0.921], ["N", 0.7289, 0.9345, 0.8427], ["O", 0.0335, 0.0177, 0.9096], ["Hf", 0.966, 0.418, 0.83], ["O", 0.3142, 0.66, 0.9595], ["O", 0.5107, 0.9902, 0.8531], ["N", 0.5502, 0.1587, 0.6942], ["Ga", 0.6081, 0.3372, 0.8898], ["Ga", 0.8038, 0.6629, 0.8882], ["O", 0.6309, 0.8174, 0.9574], ["O", 0.9061, 0.1932, 0.7823], ["Ga", 0.5086, 0.1836, 0.6572], ["Ga", 0.8405, 0.2332, 0.893], ["Ga", 0.3285, 0.3332, 0.6561], ["O", 0.8303, 0.1275, 0.9607], ["O", 0.4172, 0.7292, 0.8124], ["Ga", 0.5178, 0.5462, 0.8659], ["O", 0.9735, 0.4747, 0.641], ["N", 0.3712, 0.9511, 0.7424], ["Ga", 0.5015, 0.9913, 0.7132], ["O", 0.8435, 0.6712, 0.6373], ["O", 0.4285, 0.8921, 0.9039], ["Hf", 0.9912, 0.5646, 0.7137], ["O", 0.7718, 0.349, 0.9066], ["O", 0.8594, 0.3674, 0.6925], ["N", 0.7531, 0.0419, 0.9078], ["N", 0.6237, 0.5116, 0.8956], ["Ga", 0.3504, 0.3481, 0.9478], ["O", 0.8659, 0.6552, 0.9618], ["O", 0.1354, 0.9775, 0.7002], ["O", 0.3468, 0.3947, 0.8615], ["Ga", 0.2456, 0.0381, 0.8115], ["Ga", 0.3083, 0.5953, 0.7869], ["Hf", 0.7559, 0.4409, 0.7713], ["O", 0.7937, 0.7677, 0.9189], ["Ga", 0.2673, 0.2865, 0.7735], ["Ga", 0.4433, 0.1272, 0.759], ["O", 0.155, 0.7508, 0.693], ["Ga", 0.6929, 0.2942, 0.7145], ["O", 0.7757, 0.3459, 0.8089], ["O", 0.0007, 0.4734, 0.9597], ["Hf", 0.61, 0.1713, 0.8258], ["Hf", 0.1749, 0.4731, 0.9322], ["Hf", 0.0125, 0.8491, 0.934], ["N", 0.6471, 0.2277, 0.7545], ["Hf", 0.5848, 0.6512, 0.929], ["Ga", 0.5229, 0.5098, 0.8042], ["O", 0.8355, 0.8872, 0.6896], ["O", 0.3081, 0.1843, 0.7491], ["O", 0.6943, 0.9991, 0.7334], ["O", 0.1415, 0.8338, 0.6388], ["Ga", 0.5617, 0.6542, 0.6639], ["O", 0.9769, 0.9681, 0.6404], ["O", 0.8081, 0.2432, 0.8546], ["Ga", 0.0366, 0.37, 0.7667], ["O", 0.1924, 0.6411, 0.9129], ["Hf", 0.1378, 0.1469, 0.7161]]}, "definitions": "The barrier for holes is the channel's valence edge less the insulator's, and that for electrons is the insulator's conduction edge less the channel's. By our own rule, the glass's valence edge passes over one filled level for every 20 anions, which in oxides usually puts it 0.2 to 0.7 eV under the highest, and with nitrogen can put it further. Its conduction edge passes over up to as many empty levels that are spread over fewer than ten atoms.", "run_times": ["r²SCAN and HSE06 on the channel's crystal (4 atoms): 11 s on 16 vCPUs (Intel Xeon).", "melt, quench and vibrations of the glass with PET-MAD, 6 runs (115 atoms): 919 to 2,031 s each on 4 vCPUs (AMD EPYC, Intel Xeon).", "r²SCAN relaxation of the glass in the DFT code, 6 runs (115 atoms): 330 to 796 s each on 16 vCPUs (Intel Xeon).", "levels of the glass in the DFT code, once with HSE06 and twice with dielectric-dependent PBE0, 6 runs (115 atoms): 589 to 948 s each on 16 vCPUs (Intel Xeon).", "melt and quench of the insulator on the channel with PET-MAD, 10 runs (301 atoms): 1,231 to 2,508 s each on 16 vCPUs (AMD EPYC).", "r²SCAN relaxation of the stack in the DFT code, 10 runs (391 atoms): 452 to 1,225 s each on 16 vCPUs (AMD EPYC, Intel Xeon)."]}